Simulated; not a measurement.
{"formula": "CoSn3", "space_group": "I4_1/acd", "property": "lattice thermal conductivity", "of": {"temperature_K": 600}, "method": {"name": "the phonons' Boltzmann equation by relaxation times, with three-phonon and isotope scattering but none by electrons or spins, and wave-like tunnelling between branches, on forces from r²SCAN", "program": "The DFT code and phono3py 4.13, with our own scripts for the force constants", "known_error": "In our tests near 300 K, some in PBEsol, crystals that were too anharmonic for this method or had imaginary modes came out at 0.3 to 4 times the measured value."}, "notes": ["The forces are those of the antiferromagnetic state that was calculated, at 0 K. Heat that the spins carry is left out, and so is their scattering of phonons. That scattering would lower the lattice's part, above all where the spins are disordered. In r²SCAN the crystal has no gap, or one of under 0.1 eV. Heat that electrons carry, which is most of a good metal's, is left out, and so is their scattering of phonons. In our test, InAs, InSb and black phosphorus, whose calculated gaps are under 0.1 eV, came within 13% of their measured conductivities. Cu, TiC and θ-TaN came within 15% of the lattice's part in published calculations that have that scattering, but W was 4 times as high. Al was about 2 to 3.5 times as high as published even without it. TiN, HfN, TaC and NbC, which were checked for their high values, were 4 to 9 times as high as published lattice parts.", "An element's sites are numbered in the order in which the structure lists them.", "The supercells' electrons are smeared by 0.2 eV, which weakens any anomaly that comes from the Fermi surface.", "Wavevectors q are in the reciprocal axes of the conventional cell.", "The values leave out spin–orbit coupling.", "The remaining notes are on the crystal's structure and ground state.", "r²SCAN puts the magnetic metals Cr, Fe and Co too low in energy beside many of their compounds, so one that has been made can seem unstable, most of all where that element is among its competing phases. r²SCAN puts grey tin, the reference for Sn, about 0.1 eV per atom too far below white tin, the metal (against the real difference in Mehl et al., arXiv:2010.07168). So a metal's formation energy can be about 0.1 eV too high for each Sn atom, as our fit to measured intermetallics also finds, with a wide scatter. That changes its energy above the hull only where elemental Sn is a competing phase.", "r²SCAN can give a metal moments that are too large, or that the real one lacks, and can choose the wrong order."], "caution": "Some of these results are doubtful; see the notes after them.", "structure": {"origin_choice": 2, "cell": {"a": 6.268, "c": 34.27}, "sites": [["Co", "16d", 0, 0.25, 0.3355], ["Sn", "16f", 0.162, 0.412, 0.125], ["Sn", "32g", 0.199, 0.0522, 0.0424]], "relaxed_in": "r²SCAN", "starting_structure": "a calculated one from the Materials Project"}, "values": {"conductivity_W_per_m_K": null}, "ground_state": {"method": "r²SCAN", "program": "dft", "energy_above_hull_meV_per_atom": 91, "magnetic_order": "antiferromagnetic"}, "notes_on_the_results": {"notes": ["The conductivity isn't settled, since the fitted force constants give imaginary phonons, among them one of 12i cm⁻¹ at Γ, moving the atoms mostly perpendicular to c, with 100% of its kinetic energy on Sn (100% on Sn2), so the crystal may be unstable at 0 K in this method, though the error from the fit or the k-points can be as large in a soft mode.", "With the imaginary modes simply left out, phono3py gives 0.98 W/(m K) at 600 K, as a mean over directions, with principal values from 0.97 to 0.98. That is by relaxation times and tunnelling, and without four-phonon scattering. It may be far off, and counts as no value. In our test in DFT, five real crystals with modes of up to 110i cm⁻¹ came out at 0.3 to 1.9 times their measured conductivities.", "Its harmonic spectrum, by frozen waves, leaves it unsettled whether any mode is imaginary. The lowest came out at 9i cm⁻¹ at the zone-boundary point q = (0, 0, 1)."]}, "run_times": {"this_property": ["Drawing of randomly displaced supercells: 3 s on 4 vCPUs (AMD EPYC).", "r²SCAN single point, 28 runs (spin-polarised): from 3.6 min (96 atoms, 16 k-points) to 14 min (96 atoms, 24 k-points) on 16 vCPUs, summing to 3.1 h.", "r²SCAN single point, 22 runs (spin-polarised): from 4.0 min (128 atoms, 12 k-points) to 22 min (160 atoms, 24 k-points) on 32 vCPUs, summing to 2.5 h.", "phono3py, harmonic phonons, after a fit of force constants to given forces (32 atoms, 150 q-points): 92 s on 16 vCPUs (Intel Xeon).", "phono3py, phonon Boltzmann transport by relaxation times with three-phonon scattering, after a fit of force constants to given forces (32 atoms, 150 q-points): 2.7 min on 16 vCPUs (Intel Xeon).", "Together these used 132 vCPU-hours."]}}